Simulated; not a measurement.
{"material": "amorphous Co₇₃Ge₁₃Zr₉B₅", "nominal_atomic_percent": {"B": 5.0, "Co": 73.0, "Ge": 13.0, "Zr": 9.0}, "how_its_cells_were_made": "The learned potential PET-OMat-S 1.0 cooled 4 melts of about 100 atoms (starting temperature 3100 to 3300 K) at 84 to 92 K/ps, with its pressure corrected to DFT's, to 45% of their starting temperature, and then to 300 K in a few ps. VASP, in r²SCAN at one k-point, with collinear spin from a ferromagnetic start, then relaxed each glass's atoms and volume at 0 K. So fast a quench leaves more disorder than a real glass has, and the composition may really crystallise or unmix.", "cell": "Number 1 of 4. One cell's values scatter about the glass's.", "atoms_in_the_cell": {"B": 5, "Co": 73, "Ge": 13, "Zr": 9}, "structure": {"method": "A learned potential's quench, relaxed in r²SCAN by VASP.", "cubic_cell_side_angstrom": 10.655, "positions_angstrom": {"B": [[1.54, 10.46, 4.34], [0.2, 1.71, 10.45], [4.7, 9.79, 2.61], [6.79, 5.02, 2.76], [5.32, 2.18, 0.31]], "Co": [[5.91, 6.44, 1.62], [6.32, 3.15, 9.52], [3.91, 8.9, 6.87], [3.96, 6.92, 5.41], [2.97, 5.48, 7.18], [2.77, 9.06, 4.83], [1.74, 1.78, 4.69], [2.19, 4.13, 5.16], [10.19, 6.96, 4.04], [0.89, 2.76, 6.73], [3.98, 2.29, 9.43], [7.49, 7.44, 7.8], [6.69, 8.65, 3.0], [8.28, 7.39, 5.24], [9.32, 6.07, 9.08], [7.71, 7.73, 0.72], [6.15, 10.05, 7.43], [8.63, 5.36, 6.86], [6.38, 5.76, 6.26], [5.12, 9.81, 4.54], [6.87, 3.49, 6.56], [8.5, 9.33, 6.73], [8.23, 10.61, 8.79], [7.97, 2.2, 4.63], [1.79, 6.91, 1.34], [1.91, 2.66, 0.22], [6.12, 3.63, 4.12], [2.86, 9.17, 2.15], [10.45, 10.49, 10.02], [6.77, 5.33, 8.58], [10.57, 3.28, 9.24], [9.97, 7.27, 6.99], [8.79, 1.01, 2.71], [5.56, 9.1, 0.93], [9.97, 1.29, 7.99], [10.57, 9.66, 7.78], [4.49, 7.8, 3.12], [1.13, 5.2, 3.35], [1.58, 1.26, 8.89], [7.45, 10.26, 4.8], [5.94, 0.53, 9.86], [0.6, 5.38, 7.83], [3.65, 0.56, 5.66], [0.58, 7.59, 9.44], [4.83, 4.12, 7.85], [9.29, 3.11, 6.31], [8.1, 3.26, 2.58], [4.47, 8.88, 9.23], [7.82, 1.17, 6.85], [2.85, 6.77, 9.25], [3.81, 2.5, 1.63], [1.41, 6.46, 5.58], [8.18, 4.87, 4.57], [9.97, 7.25, 1.13], [3.26, 2.57, 6.8], [10.25, 3.03, 1.28], [2.1, 9.49, 8.99], [6.77, 9.02, 9.52], [6.1, 6.36, 4.11], [0.33, 8.79, 5.49], [10.5, 4.85, 5.44], [7.89, 10.07, 0.85], [4.84, 6.79, 7.78], [5.57, 1.77, 7.63], [5.84, 6.97, 9.91], [8.08, 6.71, 2.81], [3.34, 0.52, 3.3], [0.69, 8.94, 3.16], [3.97, 2.63, 4.2], [1.61, 0.2, 6.67], [6.04, 3.64, 1.51], [10.23, 2.98, 3.93], [4.5, 4.56, 5.56]], "Ge": [[9.09, 8.46, 9.52], [6.12, 8.2, 5.87], [1.8, 7.9, 7.32], [5.83, 1.43, 5.31], [2.25, 7.18, 3.57], [2.24, 3.77, 8.74], [3.89, 7.43, 0.67], [3.77, 0.31, 8.13], [9.7, 5.04, 2.48], [9.02, 9.2, 3.07], [1.8, 3.13, 2.64], [8.41, 3.51, 8.51], [1.09, 9.02, 0.63]], "Zr": [[0.58, 0.67, 2.08], [3.96, 5.01, 2.89], [4.39, 4.69, 10.42], [3.52, 0.21, 0.38], [6.14, 1.05, 2.46], [7.87, 5.01, 0.35], [0.78, 5.12, 0.13], [10.02, 0.56, 5.24], [8.35, 1.81, 0.1]]}}, "density": {"method": "The volume that VASP's r²SCAN gave after the learned potential's quench.", "known_error": "Against 31 measured amorphous metals it was 3% high on average, and its root-mean-square error in a change was 9%.", "g_per_cm3": 8.4}}